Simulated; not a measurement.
{"formula": "Ge3Br5F", "space_group": "Cm", "property": "Bader charges", "method": {"name": "r²SCAN+rVV10, with Bader's analysis of the density", "program": "our DFT code", "known_error": "In our tests on over 100 crystals, our DFT code's and VASP's mean charges of an element differed by 0.01 e in the median, and by about 0.3 e at most, in perchlorates, where our DFT code's match a calculation with all the electrons."}, "notes": ["Sites are numbered by element in the order of the structure's list, and are given only where an element's atoms differ by 0.05 e or more.", "A Bader charge is not an oxidation state: in a salt it's usually smaller, and in an alloy it also counts how the atoms share the space.", "Our own script averages the atoms' charges, and gives any maximum of the density on a bond between two like atoms of a non-metal or metalloid to those atoms.", "The remaining notes are on the crystal's structure and ground state.", "The gap of a halide in r²SCAN+rVV10 is typically 25 to 35% too narrow, by our tests."], "caution": "The crystal's structure or ground state is in some doubt; see the notes after the results.", "structure": {"cell": {"a": 12.19, "b": 9.145, "c": 10.044, "beta": 101.64}, "sites": [["Ge", "2a", 0, 0, 0], ["Ge", "2a", 0.0758, 0, 0.6266], ["Ge", "2a", 0.3199, 0, 0.4562], ["Ge", "2a", 0.4077, 0, 1.0062], ["Ge", "2a", 0.6938, 0, 0.7239], ["Ge", "2a", 0.7347, 0, 0.3184], ["Br", "2a", 0.2677, 0, 0.2038], ["Br", "2a", 0.5019, 0, 0.7729], ["Br", "2a", 0.5822, 0, 0.4576], ["Br", "2a", 0.7968, 0, 1.0104], ["Br", "4b", 0.032, 0.2993, 0.1132], ["Br", "4b", 0.2034, 0.1925, 0.7592], ["Br", "4b", 0.3502, 0.3052, 0.4637], ["F", "2a", 0.1639, 0, 0.4714], ["F", "2a", 0.9668, 0, 0.8149]], "relaxed_in": "r²SCAN+rVV10", "starting_structure": "a calculated one from the Alexandria database"}, "values": {"mean_charges_e": {"Ge": 1.11, "Br": -0.51, "F": -0.76}, "charges_of_unlike_sites_e": {"Ge1": 1.22, "Ge2": 1.2, "Ge3": 1.18, "Ge4": 1.0, "Ge5": 1.03, "Ge6": 1.0}, "mean_basin_volumes_Å3": {"Ge": 20.4, "Br": 37.7, "F": 17.2}}, "ground_state": {"method": "r²SCAN+rVV10", "program": "our DFT code", "energy_above_hull_meV_per_atom": 72, "magnetic_order": "none"}, "notes_on_the_results": {"notes": ["The basins leave out 3% of the cell, where the density is under 0.001 electrons per bohr³.", "The remaining notes are on the crystal's structure and ground state.", "The crystal's relaxation moved far from the starting structure."]}, "run_times": {"this_property": ["Our DFT code, r²SCAN+rVV10 single point with Bader charges (18 atoms, 75 k-points): 36 s on 16 vCPUs (Intel Xeon)."]}}